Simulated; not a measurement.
{"formula": "Cs2Au2SnS4", "space_group": "Fddd", "property": "Mössbauer parameters", "of": {"nucleus": "119Sn"}, "method": {"name": "r²SCAN+rVV10", "program": "dft", "known_error": "In our tests its isomer shifts missed 27 measured ones by 0.12 mm/s on average, and its splittings were typically a quarter off, and too large for tin(II)."}, "notes": ["The parameters are for atoms at rest. Velocities are for the γ ray of 23.87 keV. The splitting has the sign of eQVzz, for the excited level's tabulated quadrupole moment Q of −132 mb (Stone, IAEA, INDC(NDS)-0833, 2021).", "The isomer shift is against CaSnO₃ or SnO₂, from the density at the nucleus by a straight line that is fitted to the measured shifts of 27 sites. How well it ranks similar crystals hasn't been tested.", "Spin–orbit coupling is left out, which can move the gradients at and beside Au and Sn. In our tests it moved some heavy elements' by next to nothing, and Bi's in Bi₂Se₃ by over half.", "The remaining notes are on the crystal's structure and ground state.", "The gap in r²SCAN+rVV10 is typically 20 to 30% too narrow, by our tests.", "With spin–orbit coupling a gap in r²SCAN+rVV10 is usually too narrow, so it needn't be nearer the real one than the gap without."], "structure": {"origin_choice": 2, "cell": {"a": 6.146, "b": 14.191, "c": 24.404}, "sites": [["Cs", "16g", 0.125, 0.125, 0.3075], ["Au", "16g", 0.125, 0.125, 0.5605], ["Sn", "8a", 0.125, 0.125, 0.125], ["S", "32h", 0.0851, 0.2719, 0.4344]], "relaxed_in": "r²SCAN+rVV10", "starting_structure": "a measured one from the Crystallography Open Database"}, "values": {"sites": {"Sn": {"isomer_shift_mm_per_s": 1.44, "quadrupole_splitting_mm_per_s": -0.46, "Vzz_1e21_V_per_m2": 5.44, "asymmetry": 0.37, "Vzz_axis": "along a"}}}, "ground_state": {"method": "r²SCAN+rVV10", "program": "dft", "energy_above_hull_meV_per_atom": 0, "magnetic_order": "none"}, "notes_on_the_results": {"notes": ["By Löwdin's projections, Sn's valence shell holds 1.19 s and 2.03 p electrons, of which the p orbital along the axis of Vzz holds 0.68 electrons, and the two across it 0.68 each on average. These counts move charge from anions to cations, so they compare only between sites with like neighbours, and to about 0.03 electron. In our tests an imbalance of under 0.2 electron followed the gradient poorly. In a few test crystals an s electron was worth about +3.6 mm/s of shift, and a p electron −0.4."]}, "run_times": {"this_property": ["r²SCAN+rVV10 single point with electric field gradients (18 atoms, 80 k-points): 13 s on 16 vCPUs (AMD EPYC).", "r²SCAN+rVV10 single point (18 atoms, 80 k-points): 23 s on 16 vCPUs (AMD EPYC).", "Together these used 9.6 vCPU-minutes."]}}